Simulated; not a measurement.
{"formula": "BiIn3S4", "space_group": "Cc", "property": "Pockels effect", "method": {"name": "r²SCAN perturbation theory for χ⁽²⁾, the Raman tensors and the Born charges, and r²SCAN+rVV10 finite displacements for the vibrations at Γ, in a clamped cell at 0 K and at low optical frequency", "program": "The DFT code, with our own scripts for combining those by Veithen, Gonze and Ghosez's formula", "known_error": "In our tests on three crystals whose gaps in r²SCAN are under 1.5 eV, CdSe's r was 0.9 times the measured one, GaAs's 1.4 times, and CuCl's had the wrong sign."}, "notes": ["r is in Voigt's notation, with x along a, y along b and z normal to both. Symmetry gives the entries that aren't listed, and all change sign in the inverted crystal.", "Each largest value is over all polarisations of the light and directions of the field. The field's sense, which isn't given, is the one that makes r positive, and its parts' signs follow that.", "A field E changes the refractive index n by −n³rE/2.", "The electrons' and the ions' parts are given for the six largest entries only.", "If spin–orbit coupling, which this response leaves out, makes the real gap narrower than r²SCAN's is without it, the electrons' response is probably larger, and if it closes or inverts the gap these values don't hold.", "Where a cation has a lone pair, as Pb, Bi and Sn can, r²SCAN can greatly overstate the polar distortion, as it did in PbTiO₃ and Sn₂P₂S₆.", "The tests that give the known error had no compound of Bi.", "The remaining notes are on the crystal's structure and ground state.", "With spin–orbit coupling a gap in r²SCAN+rVV10 is usually too narrow, so it needn't be nearer the real one than the gap without."], "caution": "The crystal's structure or ground state is in some doubt; see the notes after the results.", "values": {"largest_r_pm_per_V": 7.79, "largest_n3r_pm_per_V": 229, "largest_n3r_over_the_permittivity_along_the_field_pm_per_V": 14.6, "of_the_largest_r": {"light_polarised": "at θ = 61° from z and φ = 0° from x", "field": "at θ = 62° from z and φ = 0° from x", "electrons_part_pm_per_V": 2.64, "ions_part_pm_per_V": 5.15, "clamped_permittivity_along_the_field": 15.2, "vibrations_that_give_most": [{"frequency_cm-1": 143, "part_pm_per_V": 1.33, "kinetic_energy": "51% on In, 35% on Bi and 14% on S"}, {"frequency_cm-1": 118, "part_pm_per_V": 0.78, "kinetic_energy": "59% on In and 40% on S"}, {"frequency_cm-1": 132, "part_pm_per_V": 0.75, "kinetic_energy": "65% on In, 22% on Bi and 14% on S"}]}, "of_the_largest_n3r": {"light_polarised": "at θ = 53° from z and φ = 126° from x", "field": "at θ = 42° from z and φ = 131° from x", "refractive_index": 3.106, "r_pm_per_V": 7.65, "electrons_part_pm_per_V": 1.64, "ions_part_pm_per_V": 6.02, "vibrations_that_give_most": [{"frequency_cm-1": 41, "part_pm_per_V": 2.24, "kinetic_energy": "50% on Bi and 43% on In"}, {"frequency_cm-1": 34, "part_pm_per_V": 1.28, "kinetic_energy": "50% on In, 36% on Bi and 14% on S"}]}, "r_pm_per_V": {"r33": -5.93, "r11": -4.64, "r21": 4.61, "r13": -4.42, "r62": 4.28, "r23": -4.25, "r51": -4.08, "r42": -1.67, "r53": 1.32, "r31": 0.55}, "electrons_parts_pm_per_V": {"r33": -2.11, "r11": -2.67, "r21": 0.67, "r13": -1.23, "r62": 0.7, "r23": 0.45}, "ions_parts_pm_per_V": {"r33": -3.82, "r11": -1.96, "r21": 3.94, "r13": -3.19, "r62": 3.58, "r23": -4.71}, "refractive_indices_for_light_polarised": {"at θ = 58° from z and φ = 0° from x": 3.052, "at θ = 32° from z and φ = 180° from x": 3.1, "along b": 3.116}}, "structure": {"cell": {"a": 13.401, "b": 7.148, "c": 8.696, "beta": 102.54}, "sites": [["Bi", "4a", 0, 0.0901, 0], ["In", "4a", 0.0297, 0.3911, 0.7802], ["In", "4a", 0.278, 0.0822, 0.6333], ["In", "4a", 0.3022, 0.3843, 0.287], ["S", "4a", 0.1734, 0.3974, 0.6315], ["S", "4a", 0.1995, 0.0974, 0.3321], ["S", "4a", 0.3701, 0.2204, 0.0705], ["S", "4a", 0.453, 0.2276, 0.7365]], "relaxed_in": "r²SCAN+rVV10", "starting_structure": "a calculated one from the Alexandria database"}, "ground_state": {"method": "r²SCAN+rVV10", "program": "dft", "energy_above_hull_meV_per_atom": 118, "magnetic_order": "none"}, "notes_on_the_results": {"notes": ["The electrons' response keeps r²SCAN's own gap, which is about 0.9 eV on its k-mesh, though a mesh can miss the band edges. The cell is clamped, as above its acoustic resonances, so the part that a piezoelectric strain adds is left out.", "The ratio of n³r to the clamped permittivity along the field is largest for about the same light and field as r.", "The remaining notes are on the crystal's structure and ground state.", "Spin–orbit coupling narrows the gap in r²SCAN+rVV10 little, if at all. In our tests on such compounds of Pb, Bi or Po, that gap was typically 20 to 30% narrower than HSE06's, which may itself be too wide."]}, "run_times": {"this_property": ["r²SCAN DFPT Raman tensors and χ⁽²⁾ with their ground state (16 atoms, 48 k-points, 384-point k-mesh for the density and further k-points of its own for the field's response): 14 min on 16 vCPUs (AMD EPYC).", "r²SCAN+rVV10 finite-difference Γ-point phonons with their ground state (16 atoms, 72 k-points): 6.9 min on 16 vCPUs (AMD EPYC).", "r²SCAN DFPT permittivity and Born charges with their ground state (16 atoms, 72 k-points, 180-point k-mesh for the density and further k-points of its own for the field's response): 3.0 min on 16 vCPUs (AMD EPYC).", "Together these used 6.3 vCPU-hours."]}}